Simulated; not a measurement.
{"formula": "Ru3Si", "space_group": "P4/mmm", "property": "surface energy and work function", "of": {"face": "(1 0 0)", "terminations": ["Si (out of RuSi), with 2 Ru at 1.40 Å beneath it as cut", "Ru (out of RuSi), with 2 Ru at 1.40 Å beneath it as cut"]}, "method": {"name": "r²SCAN on a slab", "program": "dft", "known_error": "In our r²SCAN tests, work functions were 0.2 eV too low on average and up to 0.7 (37 faces of 16 crystals), and five elements' mean surface energies within 21% of measurement; compounds' are untested."}, "notes": ["The surface stress is rough: in our test on one face of a metal, it went from 0.8 to 1.9 N/m with the mesh and the thickness.", "The cut shares one plane's atoms unevenly between the two sides, and a face that ends in a whole plane can have very different values.", "The cut breaks 37.8 Ru–Ru (2.71 to 2.81 Å) and 21.6 Ru–Si (2.46 Å) bonds per nm², for the two new faces together.", "The slab's two sides differ, so its energy and stress are their means, and any pair of numbers is in the order of the terminations.", "The slab is bare and stoichiometric. A learned potential (PET-OMat) chose its cut and starting positions, from which r²SCAN relaxed it, with its middle held. A reconstruction may have been missed, and no other thickness was tried."], "structure": {"cell": {"a": 2.808, "c": 6.59}, "sites": [["Ru", "1a", 0, 0, 0], ["Ru", "2h", 0.5, 0.5, 0.28], ["Si", "1b", 0, 0, 0.5]], "relaxed_in": "r²SCAN", "starting_structure": "a calculated one from the Alexandria database", "slab": {"atoms": 24, "thickness_A": 16.8, "surface_cell": {"a": 2.81, "b": 6.59, "gamma": 90.0}}}, "values": {"mean_surface_energy_J_per_m2": 2.89, "work_function_eV": [4.64, 4.68], "mean_tensile_surface_stress_averaged_over_directions_N_per_m": 3.5, "outer_atoms_move_out_from_slab_middle_A": [{"Si": -0.13}, {"Ru": -0.25}]}, "ground_state": {"method": "r²SCAN", "program": "dft", "energy_above_hull_meV_per_atom": 76, "magnetic_order": "none"}, "notes_on_the_results": {"notes": ["Another cut of this face gives 3.09 J/m², as the mean of its two sides.", "Another cut of this face gives 2.83 J/m²."]}, "run_times": {"this_property": ["The learned potential PET-OMat, first guess at the structure, which DFT may not use (4 atoms): 12 s on 4 vCPUs (AMD EPYC).", "The learned potential PET-OMat, screening and relaxations of candidate slabs, 3 runs (at most 112 atoms): from 23 s (1 face) to 93 s (14 faces) on 16 vCPUs (AMD EPYC), summing to 2.6 min.", "r²SCAN relaxation in a fixed cell, 2 runs (cell with vacuum): 44 s (16 atoms, 100 k-points, 4 steps) and 2.1 min (28 atoms, 65 k-points, 6 steps) on 4 vCPUs (Intel Xeon).", "r²SCAN single point (28 atoms, 140 k-points, cell with vacuum): 1.8 min on 16 vCPUs (Intel Xeon).", "r²SCAN single point, 3 runs: from 15 s (8 atoms, 1,960 k-points) to 23 s (16 atoms, 196 k-points, cell with vacuum) on 4 vCPUs (Intel Xeon 6975P-C), summing to 56 s.", "r²SCAN relaxation in a fixed cell, 3 runs (24 atoms, 78 k-points, cell with vacuum): from 15 s to 26 s (both of those: 6 steps) on 16 vCPUs (AMD EPYC), summing to 64 s.", "r²SCAN single point, 3 runs (24 atoms, 180 k-points, cell with vacuum): 24 to 99 s each on 16 vCPUs, summing to 2.7 min.", "r²SCAN single point (4 atoms, 4,320 k-points): 31 s on 4 vCPUs (Intel Xeon).", "Together these used 2.5 vCPU-hours.", "These runs were for 5 cuts of its faces together."]}}